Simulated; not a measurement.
{"formula": "BaCoTeO6", "space_group": "C2", "property": "surface energy and band edges", "of": {"face": "(1 1 -1)", "terminations": ["2 O, with Co at 0.47 Å beneath it as cut", "2 O, with Te at 0.50 Å beneath it as cut"]}, "method": {"name": "r²SCAN+U (U = 2.3 eV on Co) on a slab", "program": "dft"}, "notes": ["The cut breaks 5.4 Ba–O (2.68 to 2.70 Å), 2.7 Co–O (1.90 Å) and 2.7 Te–O (1.95 Å) bonds per nm², for the two new faces together.", "The slab's two sides differ, so its energy and stress are their means, and any pair of numbers is in the order of the terminations.", "With a U, the d or f electrons at a face may have several states, and no other was sought.", "The slab is bare and stoichiometric. A learned potential (PET-OMat) chose its cut.", "The values leave out spin–orbit coupling.", "The remaining notes are on the crystal's structure and ground state.", "The crystal's structure is within 0.1 Å of space group P312.", "In our tests on oxides, the gap in r²SCAN with a U missed measured ones by 0.5 eV on average, and was about as often too wide as too narrow.", "r²SCAN+U can choose the wrong magnetic order, or give one to a crystal that really has none.", "With a U, an order of the d orbitals can distort a crystal far more than it really does."], "caution": "Some of these results are doubtful; see the notes after them.", "structure": {"cell": {"a": 5.086, "b": 8.734, "c": 5.837, "beta": 90.56}, "sites": [["Ba", "2a", 0, 0, 0], ["Co", "2b", 0, 0.6698, 0.5], ["Te", "2b", 0, 0.3325, 0.5], ["O", "4c", 0.1124, 0.5029, 0.6855], ["O", "4c", 0.1875, 0.8032, 0.685], ["O", "4c", 0.1967, 0.1903, 0.6862]], "relaxed_in": "r²SCAN+U (U = 2.3 eV on Co)", "starting_structure": "a calculated one from the Alexandria database", "slab": {"atoms": 90, "thickness_A": 17.6, "surface_cell": {"a": 7.7, "b": 10.11, "gamma": 70.9}}}, "values": {"mean_surface_energy_J_per_m2": null, "ionisation_energy_eV": null, "electron_affinity_eV": null}, "ground_state": {"method": "r²SCAN+U", "program": "dft", "energy_above_hull_meV_per_atom": 3, "magnetic_order": "antiferromagnetic"}, "notes_on_the_results": {"notes": ["Those differ slightly, which adds to the error of any difference between the runs, and can by itself fail a check.", "As cut, the slab has an electric field inside, from a polar cut or from charge that passes between its sides, and it wasn't relaxed. Another termination of this face needn't have one. Such a field tilts a slab's levels, and makes its energy depend on its thickness. So its figures are unreliable, and none is given as a value.", "The remaining notes are on the crystal's structure and ground state.", "The crystal's relaxation began in space group P312 with 9 atoms in the primitive cell, and didn't keep that symmetry."], "on_the_method": {"known_error": "None applies, since it gives no value."}}, "run_times": {"this_property": ["The learned potential PET-OMat, first guess at the structure, which DFT may not use (18 atoms): 17 s on 4 vCPUs (Intel Xeon).", "The learned potential PET-OMat, screening and relaxations of candidate slabs, 6 runs: from 65 s (at most 96 atoms, 1 face) to 5.7 min (at most 96 atoms, 12 faces) on 16 vCPUs, summing to 15 min.", "r²SCAN+U single point, with its SCF unconverged, 3 runs (90 atoms, spin-polarised, cell with vacuum): from 23 min (6 k-points) to 39 min (9 k-points) on 16 vCPUs, summing to 89 min.", "r²SCAN+U single point, 2 runs (90 atoms, spin-polarised, cell with vacuum): 55 min (6 k-points) and 4.4 h (9 k-points) on 32 vCPUs.", "r²SCAN+U single point, 2 runs (18 atoms, spin-polarised): 43 s (42 k-points) and 82 s (54 k-points) on 4 vCPUs.", "r²SCAN+U single point, 9 runs (spin-polarised): from 13 s (18 atoms, 60 k-points) to 26 min (90 atoms, 48 k-points, cell with vacuum) on 16 vCPUs, summing to 62 min.", "r²SCAN+U single point (90 atoms, 56 k-points, spin-polarised, cell with vacuum): 23 min on 32 vCPUs (AMD EPYC).", "r²SCAN+U relaxation in a fixed cell, 3 runs (spin-polarised): from 55 s (18 atoms, 60 k-points, 8 steps) to 2.1 min (36 atoms, 8 k-points, cell with vacuum, 7 steps) on 16 vCPUs (AMD EPYC), summing to 4.8 min.", "r²SCAN+U single point with band energies (54 atoms, 12 k-points, bands at 29 k-points, spin-polarised, cell with vacuum): 2.1 min on 16 vCPUs (AMD EPYC).", "r²SCAN+U single point with band energies (18 atoms, 36 k-points, bands at 1 k-point, spin-polarised): 27 s on 4 vCPUs (AMD EPYC).", "HSE06 single point with band energies (18 atoms, 36 k-points, bands at 2 k-points, spin-polarised): 69 s on 16 vCPUs (AMD EPYC).", "HSE06 single point (36 atoms, 6 k-points, spin-polarised, cell with vacuum): 51 min on 16 vCPUs (AMD EPYC).", "r²SCAN+U single point, unfinished (90 atoms, 6 k-points, spin-polarised, cell with vacuum): 5.0 h on 32 vCPUs (AMD EPYC).", "Together these used 404 vCPU-hours.", "These runs were for 5 cuts of its faces together."]}}